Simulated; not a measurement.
{"fragment": "HCl", "formula": "HCl", "face": "NbSi₂(10-12)", "about": "Part of a network of reactions for the thermal atomic layer deposition of NbSi2 on itself. The slab was cut from the crystal at rev-vdW-DF2's lattice (a = 4.810, c = 6.607 Å), and is 7.6 Å thick, with its lowest 52% of atoms held and Si outermost. In rev-vdW-DF2 it had the lowest surface energy, by only 1 to 3%, of 24 endings of 6 low-index faces that aren't polar, each in its smallest cell, at chemical potentials midway between those of the film's equilibria with its two neighbouring solids. In rev-vdW-DF2's tests of this slab with Cl, CO and an adatom, a finer k-mesh than the energies' moved an energy of adsorption by up to 0.006 eV (0.5%), a wider cell (where the site was the same) by 0.01 eV (1.0%), and more held layers by 0.03 eV (2.5%), where the percentages are of those energies' mean size.", "method": "Plane-wave PAW DFT. rev-vdW-DF2 made the structures and vibrations, from starts that learned potentials proposed, and r²SCAN+rVV10, optB88-vdW and RPBE are single points on those structures. optB88-vdW is close kin to rev-vdW-DF2, so their agreement shows little, and RPBE has no dispersion, so it binds large fragments too weakly. A star marks what is adsorbed. Each fragment is alone in its cell on a clean face, where a film that grows is crowded and rough. Energies are electronic, with no zero-point energy unless they say so. The slab is Nb27Si60, with its lowest 45 atoms held, in a cell of 1.53 nm² by 25 Å, with a dipole correction. Its k-mesh is 2×2 shifted for structures and 3×3 shifted for energies, which are extrapolated from a Gaussian smearing of 0.2 eV. Each energy had a search for lower electronic states. rev-vdW-DF2's also tested for a magnet, and the other methods have spin only where it found one. Free molecules and solids were relaxed in rev-vdW-DF2 too, in cells and meshes of their own, and each method has one cutoff for them and the slab. Atoms count as bonded within 1.22 times the sum of their covalent radii plus 0.1 Å, and hollows of different stacking aren't told apart. Wavenumbers are with the slab held still, so by the reduced mass the stretch of a bond to one of its atoms is too low, by up to about half where that atom is much the lighter.", "search": "The learned potential PET-MAD relaxed 32 starts, which were made by docking it at random sites. It then tried 16 changes to the lowest. Another learned potential relaxed 48 more starts. DFT relaxed 5 of the proposed structures.", "known_errors": ["Against 9 binding energies of H, O and small molecules on Ru, Rh and Ir, derived from measurements, the mean absolute error was 0.33 eV (29% of the mean size) in rev-vdW-DF2, 0.49 (43%) in r²SCAN+rVV10, 0.33 (29%) in optB88-vdW and 0.29 (25%) in RPBE. In rev-vdW-DF2, all of them were too strong. RPBE's error is mostly that of NH₃ and two alkanes, which it binds too weakly or not at all. In rev-vdW-DF2, 7 differences between them of over 0.2 eV (0.61 on average) were 25% off, and 100% had the right sign. So rev-vdW-DF2 missed our pass mark (0.2 eV and 25%, with differences under 50% off and 85% right in sign). Trends between faces are barely tested. No measured case had a halogen, a precursor or a large ligand, or was on Mo or a compound.", "A random 75 early fragments were searched again, about three times as hard and from another seed. In rev-vdW-DF2 that found a state over 0.1 eV lower (3% of a mean formation energy) in 6 of them, by at most 0.8 eV. The larger ones among them had had about 50 to 65 starts on PET-MAD, where later ones have 112."], "first_starts_that_became_something_else_on_PET-MAD": {"Cl* + H*": 6}, "adsorption_energy_eV": {"reaction": "HCl(g) → HCl*", "rev-vdW-DF2": -0.23, "r²SCAN+rVV10": -0.23, "optB88-vdW": -0.27, "RPBE": 0.02, "range": "0.29 eV, 155% of their mean size (0.04 eV without RPBE)", "signs": "too near zero to tell"}, "desorption": {"about": "Whole, by detailed balance with an ideal gas, assuming that every collision sticks with no barrier, on 15 sites a nm². It may react sooner. The adsorbate's atoms vibrate harmonically on a rigid slab, with imaginary modes and those under 50 cm⁻¹ raised to that, which understates the entropy of what is loosely bound.", "°C": [200, 300, 400], "rev-vdW-DF2_zero_point_change_on_adsorbing_eV": 0.02, "free_energy_of_adsorption_at_10_Pa_eV": {"rev-vdW-DF2": [0.72, 0.91, 1.1], "r²SCAN+rVV10": [0.73, 0.92, 1.11], "optB88-vdW": [0.68, 0.87, 1.06]}, "log10_rate_constant_per_s": {"rev-vdW-DF2": [11.8, 12.1, 12.3], "r²SCAN+rVV10": [11.9, 12.1, 12.3], "optB88-vdW": [11.4, 11.8, 12.0], "range": [0.5, 0.3, 0.3]}, "unbound_at_this_structure_or_too_weakly_bound_for_a_rate_in": ["RPBE"]}, "in_rev-vdW-DF2": {"bonded": "no bond to the slab", "bonds_to_the_slab_Å": "none, and the nearest contact is 2.65 Å", "own_bonds_Å": {"Cl1–H2": 1.31}, "bader_charge_e": -0.08, "bader_charges_e": {"Cl1": -0.33, "H2": 0.25}, "work_function_eV": {"clean": 4.98, "with_it": 5.21}, "largest_move_of_a_slab_atom_Å": 0.03, "wavenumbers_cm-1": "18 25 56 235 302 2510", "structure_Å": "Cl1 0.00 0.00 2.67; H2 0.73 -0.13 1.59"}, "run_times": ["a search for a fragment's poses with the learned potential PET-MAD (89 atoms): 146 s on 16 vCPUs (AMD EPYC).", "relaxations with a learned potential, and not DFT (89 atoms): 8 s on one shared H100.", "rev-vdW-DF2 relaxation of a slab, 6 runs (87 to 89 atoms): 33 to 289 s each on 16 vCPUs (AMD EPYC).", "rev-vdW-DF2 single point on a slab, with a search for lower electronic states, 3 runs (87 to 89 atoms): 16 to 316 s each on 16 vCPUs (AMD EPYC).", "r²SCAN+rVV10 single point on a slab, with a search for lower electronic states, 2 runs (87 to 89 atoms): 89 to 185 s each on 16 vCPUs (AMD EPYC).", "optB88-vdW single point on a slab, with a search for lower electronic states, 2 runs (87 to 89 atoms): 48 to 52 s each on 16 vCPUs (AMD EPYC).", "RPBE single point on a slab, with a search for lower electronic states, 2 runs (87 to 89 atoms): 24 to 42 s each on 16 vCPUs (AMD EPYC).", "rev-vdW-DF2 force constants of an adsorbate by finite differences in the DFT code (89 atoms): 219 s on 16 vCPUs (AMD EPYC)."]}